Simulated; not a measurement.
{"formula": "C5H9Cl2N3", "space_group": "P2_1/c", "property": "relaxed structure and formation energy", "method": {"name": "r²SCAN+rVV10", "program": "dft", "known_error": "On molecular and organic crystals with hydrogen in our tests, none with a Hubbard U, it put 14 formation energies 0.1 eV per atom below their measured enthalpies, and made volumes 5% too small, on average. Its competing phases and elements may have used any of our builds. Put on one zero, their energies agreed within 0.13 meV per atom in nine of ten, but about one magnetic run in fifty ended in another state."}, "notes": ["The hull is built from a list of measured and predicted phases of these elements, in the same method. Most of those were relaxed by a learned potential and then loosely by DFT, which in a few left the potential's cell as it was.", "The formation energy leaves out zero-point energy, which matters with so much hydrogen, and in our tests those of compounds rich in N–H bonds lay 0.06 to 0.19 eV per atom below their measured enthalpies.", "The cohesive energy is relative to free atoms, and not to free molecules.", "An organic compound can lie far above the hull and still keep, since its bonds change only over high barriers.", "The groups are judged by their atoms' distances, and leave out bonds to metals.", "A label such as C1 counts that element's sites, in the structure's order.", "The formation energy is relative to graphite, H₂ molecules, N₂ molecules and Cl₂ molecules.", "In a crystal of molecules, the gap in r²SCAN+rVV10 was typically 35 to 45% narrower than by G₀W₀ in our tests."], "structure": {"cell": {"a": 7.164, "b": 8.573, "c": 13.986, "beta": 116.74}, "sites": [["C", "4e", -0.0006, 0.2134, 0.1014], ["C", "4e", 0.0558, 0.0216, 0.6602], ["C", "4e", 0.1206, 0.3229, 0.1757], ["C", "4e", 0.1871, 0.7562, 0.4868], ["C", "4e", 0.246, 0.5904, 0.9978], ["H", "4e", 0.0495, 0.0927, 0.1128], ["H", "4e", 0.1386, 0.7117, 0.2018], ["H", "4e", 0.1755, 0.132, 0.4364], ["H", "4e", 0.2628, 0.2114, 0.7446], ["H", "4e", 0.2832, 0.6706, 0.5448], ["H", "4e", 0.3409, -0.0008, 0.8717], ["H", "4e", 0.3873, 0.5443, 0.0628], ["H", "4e", 0.4141, 0.6792, 0.3463], ["H", "4e", 0.4614, 0.5208, 0.2886], ["N", "4e", 0.1238, 0.0162, 0.4261], ["N", "4e", 0.1563, 0.5982, 0.2271], ["N", "4e", 0.3552, 0.5714, 0.3134], ["Cl", "4e", 0.2742, 0.1483, 0.9629], ["Cl", "4e", 0.3516, 0.5725, 0.7677]], "relaxed_in": "r²SCAN+rVV10", "before_relaxation": {"source": "a measured one from the Crystallography Open Database", "space_group": "P2_1/c", "cell": {"a": 7.379, "b": 8.568, "c": 14.276, "beta": 117.89}, "sites": [["C", "4e", 0.0005, 0.2153, 0.102], ["C", "4e", 0.0607, 0.0218, 0.6621], ["C", "4e", 0.1217, 0.3231, 0.1755], ["C", "4e", 0.1834, 0.7598, 0.4836], ["C", "4e", 0.2394, 0.5885, 0.9929], ["H", "4e", 0.0417, 0.1115, 0.1095], ["H", "4e", 0.1426, 0.69, 0.2086], ["H", "4e", 0.1546, 0.1131, 0.4298], ["H", "4e", 0.2434, 0.2073, 0.7337], ["H", "4e", 0.2662, 0.6868, 0.5335], ["H", "4e", 0.3511, 0.0046, 0.8555], ["H", "4e", 0.3632, 0.5567, 0.049], ["H", "4e", 0.4092, 0.656, 0.3504], ["H", "4e", 0.4433, 0.536, 0.2884], ["N", "4e", 0.117, 0.0169, 0.4214], ["N", "4e", 0.1636, 0.5972, 0.2285], ["N", "4e", 0.3599, 0.5685, 0.3136], ["Cl", "4e", 0.2773, 0.1517, 0.9599], ["Cl", "4e", 0.3589, 0.572, 0.7692]]}}, "values": {"formation_energy_eV_per_atom": -0.247, "energy_above_hull_meV_per_atom": 229, "cohesive_energy_eV_per_atom": 4.28, "band_gap_eV": 3.3, "gap_is_direct": true, "least_direct_gap_eV": 3.3, "density_g_per_cm3": 1.58, "volume_Å3_per_atom": 10.09, "magnetic_order": "none", "covalent_groups_of_non_metals_per_formula_unit": {"C5H9N3": 1}, "dimensions_of_bonding": 0, "is_polar": false, "nearest_neighbours_Å": {"H–N": 1.02, "C–H": 1.08, "C–N": 1.35, "H–Cl": 1.99}, "neighbours": {"C1, C3 and C4": "1 H at 1.08 Å and 2 C at 1.37 to 1.40 Å (C–C–C 118 to 121°)", "C2": "2 N at 1.35 and 1.36 Å and 1 C at 1.40 Å", "C5": "1 H at 1.09 Å, 1 N at 1.35 Å and 1 C at 1.37 Å (N–C–C 120°)", "H1, H4, H5 and H7": "1 C at 1.08 to 1.09 Å", "H2 and H8": "1 N at 1.02 to 1.03 Å, facing 1 Cl at 2.31 to 2.34 Å (N–H···Cl 131 to 132°)", "H3": "1 N at 1.05 Å, facing 1 Cl at 1.99 Å (N–H···Cl 177°)", "H6 and H9": "1 N at 1.06 Å, facing 1 Cl at 2.00 to 2.01 Å (N–H···Cl 171 to 176°)", "N1": "1 H at 1.05 Å and 2 C at 1.35 Å (C–N–C 123°)", "N2": "1 H at 1.02 Å, 1 C at 1.36 Å and 1 N at 1.41 Å (C–N–N 119°)", "N3": "3 H (1 at 1.03 and 2 at 1.06 Å) and 1 N at 1.41 Å", "Cl1": "2 H at 1.99 and 2.01 Å (131° apart)", "Cl2": "1 H at 2.00 Å"}, "lowest_mixture_of_other_formulas": [{"formula": "NH4Cl", "space_group": "P-43m", "share_of_atoms": 0.632, "formation_energy_eV_per_atom": -0.706, "structure_is_from": "the Materials Project"}, {"formula": "C", "share_of_atoms": 0.237}, {"formula": "C3H6N6", "space_group": "P2_1/c", "share_of_atoms": 0.132, "formation_energy_eV_per_atom": -0.23}], "energy_above_that_mixture_meV_per_atom": 229}, "measured": ["Measured at an unlisted temperature: a = 7.379 Å, b = 8.568 Å, c = 14.276 Å and β = 117.89° (Zora et al., Acta Crystallographica E, 2006; COD 2209661). The relaxed volume is 3.8% smaller. In the measured cell, the relaxed fractional coordinates put every atom but H within 0.07 Å of its measured place, and every H within 0.28 Å. A measured place of H is often rough, above all where it was found with X-rays, which hardly see H and put it too near the atom that it is bonded to.", "Measured: volume 10.66 Å³/atom (296 K, diffraction).", "Measured: volume 10.50 Å³/atom (296 K, diffraction)."], "notes_on_the_results": {"notes": ["DFT reaches this structure both by itself and after a learned potential has taken the relaxation's first steps. No distortion of lower symmetry was looked for, except any that an order of spins or orbitals brings, so the crystal may be unstable against one.", "The strongest bonds, judged by their lengths, form separate C₅H₉N₃ groups and single Cl atoms, and the shortest contact between those is H–Cl at 1.99 Å. Between atoms other than H it is N–Cl at 3.03 Å.", "Another structure of this formula, a measured one (COD 2220627) in space group P2_1/c too, made of separate Cl and C₅H₉N₃ groups whose atoms are bonded differently, lies 76 meV per atom below the crystal. That structure has a formation energy of −0.322 eV per atom and 10.2 Å³ per atom, and is listed with 76 atoms in its primitive cell. On its own mesh of k-points, that structure's gap is 3.8 eV in r²SCAN+rVV10.", "No moments survive from a start with parallel spins.", "The band gap is direct, at Γ."]}, "run_times": {"relaxation_and_ground_state": ["The learned potential PET-MAD, first guess at the structure, which DFT may not use (76 atoms): 23 s on 4 vCPUs (Intel Xeon).", "r²SCAN+rVV10 single point, 2 runs (76 atoms, 12 k-points, spin-polarised): 21 to 37 s each on 16 vCPUs (Intel Xeon).", "r²SCAN+rVV10 relaxation, 4 runs (76 atoms): from 21 s (12 k-points, 8 steps) to 52 s (75 k-points, 2 steps) on 16 vCPUs (Intel Xeon), summing to 2.1 min.", "r²SCAN+rVV10 single point with band energies, 2 runs (76 atoms, 18 k-points): 36 s (bands at 7 k-points) and 77 s (bands at 55 k-points) on 16 vCPUs (Intel Xeon).", "Together these used 81 vCPU-minutes."]}}